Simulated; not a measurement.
{"formula": "Cs2TcCl6", "space_group": "Fm-3m", "property": "phonon spectrum", "method": {"name": "harmonic phonons by finite displacements in r²SCAN+rVV10", "program": "The DFT code for the forces and phonopy 4.13 for the interpolation, with our own scripts for the force constants and sums", "known_error": "In our tests of r²SCAN on magnetic insulators, mostly with a U, the highest optical frequency at Γ, without any longitudinal shift, was typically 1% from the measured one and at worst 35% (17 crystals), and the entropy, which lacks the spins' part, up to 22% too low (4)."}, "notes": ["The force constants are from frozen waves at 4 distinct wavevectors, on a superlattice that is at least 14 Å across.", "Its magnetic state has less symmetry than its space group, as has any distortion that comes with it, which can split modes, and where it makes two kinds of one named point, the softer is listed.", "The LO–TO splitting is from Born charges and ε∞ found by perturbation theory with PBEsol+U, on the crystal as relaxed in PBEsol+U, with a U of 3.5 eV on Tc, so the longitudinal modes and the highest frequency are less sure than the rest.", "The optical frequencies at Γ are without the shift of the longitudinal modes.", "The sums over the modes are given whether or not the crystal survives to each temperature, and leave out anharmonicity, thermal expansion and the spins' part.", "An instability between the calculated wavevectors could be missed, as could a weak one to a uniform strain.", "The Debye temperature is that of a Debye spectrum with the same mean frequency, and can lie far from the usual one, which rests on the sound waves.", "The dispersion's lines are in the reciprocal axes of the conventional cell, and run from Γ up to the wave that doubles the primitive cell. A point with * is interpolated, which is least sure for the lowest branches, and can make a real mode imaginary. At ζ = 0 the longitudinal modes have their shift for that direction. The moments make some equivalent directions unlike. Each line is only one of those, and its indices don't say which.", "The remaining notes are on the crystal's structure and ground state.", "Without a U, the gap in r²SCAN+rVV10 of a compound with moments on an open d shell can be several times too narrow.", "r²SCAN+rVV10 can choose the wrong magnetic order, or give one to a crystal that really has none."], "values": {"has_imaginary_modes": false, "highest_frequency_cm-1": 344, "optical_frequencies_at_gamma_cm-1": [57, 57, 57, 76, 76, 76, 77, 77, 77, 136, 136, 136, 175, 175, 175, 181, 181, 182, 269, 269, 318, 318, 318, 327], "highest_longitudinal_frequency_at_gamma_cm-1": 341, "frequencies_at_zone_boundary_cm-1": {"L": [31, 31, 51, 51, 61, 69, 69, 74, 74, 83, 88, 88, 133, 139, 139, 173, 173, 175, 179, 179, 185, 274, 274, 307, 307, 325, 344], "X": [45, 45, 49, 49, 58, 68, 73, 73, 74, 79, 93, 93, 138, 138, 138, 171, 171, 177, 180, 180, 182, 269, 283, 316, 316, 322, 324]}, "dispersion_cm-1": {"(ζ, 0, 0)": {"ζ = 0": [0, 0, 0, 57, 57, 57, 76, 76, 77, 77, 77, 88, 136, 136, 136, 175, 175, 175, 181, 182, 184, 269, 269, 318, 318, 327, 340], "ζ = 1/2*": [27, 27, 44, 56, 56, 57, 72, 72, 78, 83, 87, 87, 137, 137, 137, 173, 173, 176, 181, 181, 183, 269, 276, 317, 317, 324, 333], "ζ = 1": [45, 45, 49, 49, 58, 68, 73, 73, 74, 79, 93, 93, 138, 138, 138, 171, 171, 177, 180, 180, 182, 269, 283, 316, 316, 322, 324]}, "(ζ, ζ, 0)": {"ζ = 0": [0, 0, 0, 57, 57, 57, 76, 76, 77, 77, 77, 88, 136, 136, 136, 175, 175, 175, 181, 182, 184, 269, 269, 318, 318, 327, 340], "ζ = 1/2*": [30, 40, 52, 53, 54, 63, 71, 74, 76, 85, 88, 88, 135, 138, 139, 173, 173, 173, 178, 181, 184, 273, 274, 307, 318, 324, 336], "ζ = 1": [45, 45, 49, 49, 58, 68, 73, 73, 74, 79, 93, 93, 138, 138, 138, 171, 171, 177, 180, 180, 182, 269, 283, 316, 316, 322, 324]}, "(ζ, ζ, ζ)": {"ζ = 0": [0, 0, 0, 57, 57, 57, 76, 76, 77, 77, 77, 88, 136, 136, 136, 175, 175, 175, 181, 182, 184, 269, 269, 318, 318, 327, 340], "ζ = 1/4*": [20, 20, 41, 55, 55, 59, 73, 73, 80, 83, 84, 84, 135, 138, 138, 174, 174, 175, 180, 180, 185, 271, 271, 313, 313, 326, 343], "ζ = 1/2": [31, 31, 51, 51, 61, 69, 69, 74, 74, 83, 88, 88, 133, 139, 139, 173, 173, 175, 179, 179, 185, 274, 274, 307, 307, 325, 344]}}, "density_of_states": {"bin_width_cm-1": 20, "percent_of_modes": [1, 5, 14, 14, 11, 0, 11, 0, 14, 8, 0, 0, 0, 7, 0, 7, 7, 1]}, "mean_frequency_cm-1": 151, "mean_frequency_by_element_cm-1": {"Cs": 60, "Tc": 192, "Cl": 175}, "debye_temperature_of_the_mean_frequency_K": 290, "widest_gap_cm-1": 84, "branch_groups": [{"branches": 12, "range_cm-1": [0, 94], "kinetic_energy_percent": {"Cs": 49, "Cl": 41}}, {"branches": 3, "range_cm-1": [133, 139], "kinetic_energy_percent": {"Cl": 99}}, {"branches": 6, "range_cm-1": [170, 185], "kinetic_energy_percent": {"Cl": 90}}, {"branches": 2, "range_cm-1": [269, 283], "kinetic_energy_percent": {"Cl": 99}}, {"branches": 4, "range_cm-1": [307, 344], "kinetic_energy_percent": {"Cl": 69, "Tc": 31}}], "zero_point_energy_meV_per_atom": 28.1, "vibrational_free_energy_meV_per_atom": {"50 K": 27, "100 K": 21, "200 K": -4, "298 K": -39, "600 K": -191, "1000 K": -452}, "vibrational_entropy_J_per_K_mol_atoms": {"50 K": 6.9, "100 K": 16.3, "200 K": 30.0, "298 K": 39.1, "600 K": 56.0, "1000 K": 68.6}, "isochoric_heat_capacity_J_per_K_mol_atoms": {"50 K": 10.1, "100 K": 17.0, "200 K": 22.0, "298 K": 23.5, "600 K": 24.6, "1000 K": 24.8}, "isochoric_specific_heat_at_298_K_J_per_g_K": 0.367, "mean_on_site_force_constant_N_per_m": {"Cs": 31, "Tc": 293, "Cl": 80}, "rms_displacement_along_one_axis_at_298_K_Å": {"Cs": 0.151, "Tc": 0.126, "Cl": 0.15}, "rms_displacement_along_one_axis_at_0_K_Å": {"Cs": 0.049, "Tc": 0.042, "Cl": 0.062}}, "structure": {"cell": {"a": 10.16}, "sites": [["Cs", "8c", 0.25, 0.25, 0.25], ["Tc", "4a", 0, 0, 0], ["Cl", "24e", 0.2331, 0, 0]], "relaxed_in": "r²SCAN+rVV10", "starting_structure": "a calculated one from the Materials Project"}, "ground_state": {"method": "r²SCAN+rVV10", "program": "dft", "energy_above_hull_meV_per_atom": 0, "magnetic_order": "antiferromagnetic"}, "notes_on_the_results": {"notes": ["The zone's boundary is listed only where a wave doubles the cell. The softest mode there has 46% of its kinetic energy on Cs, 35% on Cl and 19% on Tc, and moves the atoms mostly across the wavevector.", "The forces are those of its calculated antiferromagnetic order at 0 K."]}, "run_times": {"this_property": ["r²SCAN+rVV10 single point, 26 runs (spin-polarised): from 9 s (18 atoms, 64 k-points) to 87 s (36 atoms, 32 k-points) on 16 vCPUs, summing to 18 min.", "PBEsol+U single point, 2 runs (18 atoms, spin-polarised): 19 s (36 k-points) and 22 s (72 k-points) on 4 vCPUs.", "PBEsol+U relaxation (18 atoms, 36 k-points, spin-polarised, 5 steps): 13 s on 16 vCPUs (AMD EPYC).", "PBEsol+U single point with band energies, 2 runs (18 atoms, 72 k-points, spin-polarised): 16 s (bands at 16 k-points) and 18 s (bands at 29 k-points) on 16 vCPUs (Intel Xeon).", "PBEsol+U DFPT permittivity and Born charges with their ground state (18 atoms, 36 k-points, further k-points of its own for the field's response, spin-polarised): 55 s on 16 vCPUs (Intel Xeon).", "phonopy, phonon spectrum and thermal properties from given force constants (9 atoms): 3 s on 4 vCPUs (AMD EPYC).", "phonopy, phonon density of states from given force constants (9 atoms): 2 s on 4 vCPUs (AMD EPYC).", "phonopy, phonon dispersion from given force constants (9 atoms): 2 s on 4 vCPUs (AMD EPYC).", "Together these used 5.2 vCPU-hours."]}}